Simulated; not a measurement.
{"formula": "Cs3V2Cl9", "space_group": "P6_3/mmc", "property": "magnetic ground state among collinear orders", "method": {"name": "r²SCAN+U+rVV10 (U = 1 eV on V)", "program": "dft", "known_error": "On oxides and halides with a U in our tests, it told rightly whether a magnet has a net moment or is an antiferromagnet in 158 of 184, missed measured ordered moments by 0.3 μB on average, and gave an order to 10 of 11 that really have none. Its competing phases and elements may have used one too. Put on one zero, their energies agreed within 0.13 meV per atom in nine of ten, but about one magnetic run in fifty ended in another state."}, "notes": ["The moments are spins alone, and a site's is that within a sphere whose radius is about 0.4 of its atom's shortest bond.", "In our tests on five chlorides and bromides, the gap in r²SCAN with a U was up to 1.5 eV too narrow."], "caution": "Some of these results are doubtful; see the notes after them.", "values": {"magnetic_order": "antiferromagnetic", "kind_of_order_is_decided_in_this_method": false, "net_moment_μB_per_formula_unit": 0.0, "site_moments_μB": {"V": [1.71, -1.71]}, "list_of_orders": [{"order": "spins opposed in all of the V–V pairs at 3.30 Å and 1/3 at 6.95 Å", "energy_meV_per_magnetic_atom": -0.3}, {"order": "spins opposed in all of the V–V pairs at 3.30 Å and 2/3 at 6.95 Å", "energy_meV_per_magnetic_atom": -0.2}, {"order": "the ground state's order (spins opposed in all of the V–V pairs at 3.30 Å and none at 6.95 Å)", "energy_meV_per_magnetic_atom": -0.2}, {"order": "spins opposed in none of the V–V pairs at 3.30 Å and 1/3 at 6.95 Å", "energy_meV_per_magnetic_atom": -0.1}, {"order": "parallel spins", "energy_meV_per_magnetic_atom": 0}]}, "structure": {"cell": {"a": 7.19, "c": 17.747}, "sites": [["Cs", "2b", 0, 0, 0.25], ["Cs", "4f", "1/3", "2/3", 0.0799], ["V", "4f", "1/3", "2/3", 0.6569], ["Cl", "6h", 0.5152, 0.0304, 0.25], ["Cl", "12k", 0.1748, 0.3496, 0.5899]], "relaxed_in": "r²SCAN+U+rVV10 (U = 1 eV on V)", "starting_structure": "a calculated one from the Materials Project"}, "ground_state": {"method": "r²SCAN+U+rVV10", "program": "dft", "energy_above_hull_meV_per_atom": 0}, "notes_on_the_results": {"notes": ["By their coarse meshes of k-points, the list's energies can be several meV off.", "The lowest orders that were compared lie within 1 meV per magnetic atom of each other, so in this method the crystal would order only below about 10 K, if at all, unless other pairs of spins couple more strongly.", "The magnetic order is undecided, since the lowest states are too close to rank with confidence. One of them has a net moment of 4.0 μB per formula unit, and the values are for another. Spins are opposed in all of the V–V pairs at 3.30 Å. The spins form (001) layers 3.3 to 5.6 Å apart, two up and two down.", "This is the lowest state found from 11 collinear starts. The list's distances and energies, per V, are from rougher runs with fewer k-points, on the structure relaxed from parallel spins. With the full k-points, and relaxed only where that promised a gain, this state lies 0.2 meV per V below parallel spins. Relaxing this order promised next to no gain, so its structure is the one to which the parallel start relaxed. The order that is lowest in the list has no final run to set against this one, so the pattern of the opposed spins is in doubt. The gap depends on the order: in r²SCAN+U+rVV10 and on the same k-points, another state, with a net moment of 4.0 μB per formula unit, has a gap that is 0.28 eV narrower. In the rougher runs, an opposed order at −0.2 meV per V has a gap in r²SCAN+U+rVV10 that is 0.36 eV wider than parallel spins'. The list leaves out further states, from 0.0 up.", "The electrons with a U may settle in several states, and this is the lowest that a search found in this cell."]}}